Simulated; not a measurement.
{"property": "core-level binding energies and their shifts (XPS)", "surface": "hydroxylated bixbyite In₂O₃(111), with 3.4 bridging OH per nm²", "species": "What this step leaves on the surface.", "step": "First ligand exchange, on hydroxylated bixbyite In₂O₃(111), with 3.4 bridging OH per nm²: Ti(NMe₂)₄ binds at O–H and loses NMe₂ as HNMe₂", "equation": "O–H* + Ti(NMe₂)₄ → O–Ti(NMe₂)₃* + HNMe₂", "notation": "A star marks what is bound to the surface. NMe₂ is dimethylamido.", "molecules": ["Ti(NMe₂)₄, tetrakis(dimethylamido)titanium (TDMAT)", "HNMe₂, dimethylamine"], "structure_from": "r²SCAN+rVV10 in our DFT code relaxed it, after a search with a learned potential. In that functional the step's energy is -2.14 eV, where a negative one is downhill. That doesn't show that the step occurs, and the product may have lower forms.", "series": ["Core levels after a step on several surfaces: Ti(NMe₂)₄ binds at X–H and loses NMe₂ as HNMe₂, changing the surface", "Core levels after a step on hydroxylated bixbyite In₂O₃(111), with 3.4 bridging OH per nm²: M(NMe₂)₄ binds at O–H and loses NMe₂ as HNMe₂, changing the central atom M", "Core levels after a step on hydroxylated bixbyite In₂O₃(111), with 3.4 bridging OH per nm²: TiL₄ binds at O–H and loses L as HL, changing the ligand L"], "slab": "The slab was cut from the bulk crystal, with 3 trilayers, of which the lowest is held. Water was split on it, at places that were sought with the learned potential PET-MAD and ranked in r²SCAN+rVV10. Its back has the same ending, which is held too. Here its cell has 78 O, 48 In, 29 H, Ti, 6 C and 3 N in all, on 1.78 nm², which makes 0.56 of the added species per nm².", "definition": "A binding energy is the energy that takes one electron out of that atom's core shell, with the other electrons relaxed and the nuclei held, as in the main line of an X-ray photoelectron spectrum (XPS). It counts from the clean face's vacuum level, with the substrate's own lines held where they are on the clean face, as spectra are aligned in practice. A measured spectrum counts from the sample's Fermi level, and so lies several eV lower, so it's the distances between the lines here, the substrate's included, that compare with one. A shift is this line less the other, so that a positive one is a higher binding energy. Its initial-state part is the change in the depth of the shell's Kohn–Sham level without a hole, and its final-state part is the rest, which is negative where the hole is better screened. Satellites, multiplets and vibrations are left out.", "method": "Plane-wave PAW DFT in VASP 6.6.1, in r²SCAN, HSE06 and PBEsol, all on that one structure, with a cutoff of 450 eV, real-space projectors, Gaussian smearing of 0.05 eV, the Γ point, and the Coulomb kernel cut off across the vacuum. The PAW files are O, In_d, H, Ti_sv, C and N_GW. Each energy is the difference of two self-consistent total energies, with and without the hole (ΔSCF). The hole is spherical and has no spin, and the rest of the core is frozen. The runs have no spin. The electron leaves the slab. Our own classical correction turns the thin slab, with a hole in every cell, into a thick solid with one hole. It treats the hole as a charge in a layered dielectric (after Komsa and Pasquarello, Phys. Rev. Lett. 110, 095505, 2013), whose permittivity is the slab's own answer to a field in r²SCAN. With a hole the bands' fillings are held, with few or no empty bands, so VASP's warnings of too few bands and of their order are expected. The energy is minimised until a step gains under 3 meV, or for at most 16 steps (twice, if those still gain over 30), in PBEsol from the ground state's orbitals, and then in each other functional from the last one's. That aims at the state which grows out of the ground state, though where the hole pulls an empty level down, electrons can drift into it. Charges are Bader's, from critic2, and count the hole's own. They're only a rough guide to a shift, since a hole makes its atom's basin swell, and the border between two atoms of one element moves easily. So a species' gain of Bader electrons overstates what the hole draws from the slab, most of all where its atom is bonded to the surface. A bond here is a distance within about 0.4 Å of the sum of two covalent radii.", "scale": "The calculation gives only differences, so each functional is made to match one measured line of each element, which no shift depends on: Ti 2p3/2 at 453.8 eV from the Fermi level in titanium (as given by the X-Ray Data Booklet), with HSE06 made to match r²SCAN on TiCl4 gas instead; N 1s at 405.52 eV in NH3 gas (as given by Jana and Herbert, 2023); C 1s at 290.84 eV in CH4 gas (as given by Wang and Chong, 2025); In 3d5/2 at 443.9 eV from the Fermi level in indium (as given by the X-Ray Data Booklet), with HSE06 made to match r²SCAN on InMe3 gas instead; O 1s at 539.9 eV in H2O gas (as given by Ozaki et al., 2016). ", "known_errors": "Our lab check was on OH, water and small molecules on oxides, half of them on TiO₂. r²SCAN missed 14 measured shifts between two lines of one element in one sample by 0.30 eV on average, or 11% of their mean size (HSE06 by 0.31 eV and PBEsol by 0.29 eV), and by 1.1 at most, and had the right sign in 14 of the 14 of 0.2 eV or more. It missed 4 distances between lines of unlike elements by 0.34 eV on average, or 0.16% (HSE06 by 0.26 eV and PBEsol by 0.53 eV), and by 0.5 at most. That met our own marks. It had no case like this one, with such a species on this sort of substrate, so these values' errors may be larger. A transition metal's own line in a compound is less sure: r²SCAN missed 6 measured shifts of Ti, Cr, Fe and Co between gases by 0.45 eV on average, or 18% (HSE06 by 0.30 eV). The scale of Ti and In is set in a metallic crystal, and carries over to other materials less well. On such scales r²SCAN's binding energies of gases were off from measurements by -0.1 to +0.1 eV for Sn, -1.2 to -0.3 eV for Ti, -1.1 to -0.3 eV for Cr, +0.3 to +0.4 eV for Fe and +0.2 to +0.9 eV for Co (at most 0.3%), and no other element was tested. A distance between such a line and another element's has that error too, and shifts between like compounds should be surer. On the molecules by which we chose the PAW files, r²SCAN's shifts differed on average from those of all-electron PySCF, whose whole core relaxes, by 0.09 eV for Ti (3%; 3 molecules; 0.10 eV in the final-state part alone), 0.04 eV for N (1%; 8 molecules; 0.02 eV in the final-state part alone), 0.05 eV for C (1%; 10 molecules; 0.03 eV in the final-state part alone), 0.04 eV for In (2%; 3 molecules; 0.08 eV in the final-state part alone) and 0.03 eV for O (2%; 8 molecules; 0.05 eV in the final-state part alone). In tests on a few insulators and semiconductors, a line moved by 0.03 eV on average and 0.16 at most with the holes twice as far apart, at the same coverage (21 holes, in PBEsol); by 0.03 eV on average and 0.10 at most with a thicker slab (9 holes, in PBEsol); by 0.01 eV on average and 0.08 at most with a finer k-mesh (15 holes, in PBEsol); by 0.03 eV on average and 0.13 at most with a cutoff of 600 eV and exact projectors (9 holes, in r²SCAN). Between our thin slabs of one compound, the distance of the substrate's own lines from each other varies by up to about 0.4 eV (0.7 in SrTiO₃). No shift of a surface species from a free molecule was checked against measurements, and such a one also has the error of the face's vacuum level. The lines are for this coverage, and include the field of the species in the other cells. In three PBEsol tests outside metals, a quarter of the coverage moved a line by 0.14 to 0.37 eV, or 14 to 27% of the species' change to the vacuum level. A line also depends on its structure: bonds 0.02 Å shorter moved one molecule's Hf 4f by 0.22 eV.", "doubts_on_the_structure": ["Each line's atom is described by its bonds in the structure that was used."], "substrate": {"about": "Its own lines are of a hole on one atom near the clean slab's middle, which is only 4 Å under its outermost atoms, moved by their initial-state shifts to the mean of that element's atoms there.", "binding_energy_eV": {"In 3d5/2": {"r²SCAN": 448.24, "HSE06": 448.26, "PBEsol": 448.19}, "O 1s": {"r²SCAN": 533.87, "HSE06": 533.83, "PBEsol": 534.06}}, "standard_deviation_of_those_atoms'_levels_in_r²SCAN_eV": {"In": 0.26, "O": 0.22}, "electronic_permittivity_in_the_slab's_middle_in_r²SCAN": 4.3, "change_of_the_vacuum_level_from_the_clean_face's_in_r²SCAN_eV": -0.3}, "lines": [{"line": "Ti 2p3/2", "atom": "Ti1", "which_is": "Ti in C6H18N3Ti, bonded to 3 N, and to O of the surface", "atoms_like_it_with_itself": 1, "bond_lengths_ang": {"N": [1.9, 2.01, 2.02], "surface O": [1.71]}, "height_over_the_clean_face's_outermost_heavy_atom_ang": 1.6, "binding_energy_eV": {"r²SCAN": 460.46, "HSE06": 460.46, "PBEsol": 460.2}, "shifts": [{"from": "free Ti(NMe2)4's Ti bonded to 4 N", "eV": {"r²SCAN": -0.11, "HSE06": -0.1, "PBEsol": -0.11}, "initial-state_part_in_r²SCAN_eV": 0.61, "final-state_part_in_r²SCAN_eV": -0.72}], "in_r²SCAN": {"bader_charge_without_and_with_the_hole_e": [2.07, 1.81], "species'_gain_of_bader_electrons_with_the_hole": 0.47, "correction_for_the_hole's_images_already_included_eV": 2.11}}, {"line": "N 1s", "atom": "N2", "which_is": "N in C6H18N3Ti, bonded to 2 C and Ti, and to In of the surface", "atoms_like_it_with_itself": 2, "bond_lengths_ang": {"C": [1.47, 1.47], "Ti": [2.01], "surface In": [2.42]}, "height_over_the_clean_face's_outermost_heavy_atom_ang": 1.3, "binding_energy_eV": {"r²SCAN": 402.36, "HSE06": 402.42, "PBEsol": 402.53}, "shifts": [{"from": "free Ti(NMe2)4's N bonded to 2 C and Ti", "eV": {"r²SCAN": -0.47, "HSE06": -0.48, "PBEsol": -0.47}, "initial-state_part_in_r²SCAN_eV": 0.59, "final-state_part_in_r²SCAN_eV": -1.06}], "in_r²SCAN": {"bader_charge_without_and_with_the_hole_e": [-1.26, -1.2], "species'_gain_of_bader_electrons_with_the_hole": 0.26, "range_of_the_like_atoms'_initial-state_shifts_from_this_one_eV": [0.0, 0.24], "correction_for_the_hole's_images_already_included_eV": 2.08}}, {"line": "C 1s", "atom": "C3", "which_is": "C in C6H18N3Ti, bonded to 3 H and N", "atoms_like_it_with_itself": 6, "bond_lengths_ang": {"H": [1.09, 1.09, 1.1], "N": [1.47]}, "height_over_the_clean_face's_outermost_heavy_atom_ang": 1.7, "binding_energy_eV": {"r²SCAN": 289.8, "HSE06": 289.83, "PBEsol": 289.75}, "shifts": [{"from": "free Ti(NMe2)4's C bonded to 3 H and N (the mean of 8 such atoms, at 290.83 eV in r²SCAN, which lie from 290.77 to 290.88)", "eV": {"r²SCAN": -1.03, "HSE06": -1.02, "PBEsol": -1.05}, "initial-state_part_in_r²SCAN_eV": 0.06, "final-state_part_in_r²SCAN_eV": -1.09}], "in_r²SCAN": {"bader_charge_without_and_with_the_hole_e": [0.29, -0.81], "species'_gain_of_bader_electrons_with_the_hole": 0.18, "range_of_the_like_atoms'_initial-state_shifts_from_this_one_eV": [-0.17, 0.43], "correction_for_the_hole's_images_already_included_eV": 2.09}}, {"line": "N 1s", "atom": "N4", "which_is": "N in C6H18N3Ti, bonded to 2 C and Ti", "atoms_like_it_with_itself": 1, "bond_lengths_ang": {"C": [1.45, 1.45], "Ti": [1.9]}, "height_over_the_clean_face's_outermost_heavy_atom_ang": 3.4, "binding_energy_eV": {"r²SCAN": 402.55, "HSE06": 402.6, "PBEsol": 402.72}, "shifts": [{"from": "free Ti(NMe2)4's N bonded to 2 C and Ti", "eV": {"r²SCAN": -0.28, "HSE06": -0.29, "PBEsol": -0.28}, "initial-state_part_in_r²SCAN_eV": 0.52, "final-state_part_in_r²SCAN_eV": -0.8}], "in_r²SCAN": {"bader_charge_without_and_with_the_hole_e": [-1.24, -1.19], "species'_gain_of_bader_electrons_with_the_hole": 0.23, "correction_for_the_hole's_images_already_included_eV": 2.26}}, {"line": "In 3d5/2", "atom": "In5", "which_is": "surface In bonded to 5 O, and to N of the species", "atoms_like_it_with_itself": 2, "bond_lengths_ang": {"O": [2.13, 2.16, 2.17, 2.18, 2.41], "species N": [2.42]}, "height_over_the_clean_face's_outermost_heavy_atom_ang": -1.1, "binding_energy_eV": {"r²SCAN": 448.12, "HSE06": 448.13, "PBEsol": 448.06}, "shifts": [{"from": "the substrate's own line", "eV": {"r²SCAN": -0.12, "HSE06": -0.12, "PBEsol": -0.12}, "initial-state_part_in_r²SCAN_eV": -0.1, "final-state_part_in_r²SCAN_eV": -0.02}], "in_r²SCAN": {"bader_charge_without_and_with_the_hole_e": [1.89, 2.3], "range_of_the_like_atoms'_initial-state_shifts_from_this_one_eV": [0.0, 0.09], "correction_for_the_hole's_images_already_included_eV": 1.86}}, {"line": "O 1s", "atom": "O6", "which_is": "surface O bonded to In, and to Ti of the species", "atoms_like_it_with_itself": 1, "bond_lengths_ang": {"In": [2.16], "species Ti": [1.71]}, "height_over_the_clean_face's_outermost_heavy_atom_ang": 0.7, "binding_energy_eV": {"r²SCAN": 534.27, "HSE06": 534.21, "PBEsol": 534.42}, "shifts": [{"from": "the substrate's own line", "eV": {"r²SCAN": 0.4, "HSE06": 0.39, "PBEsol": 0.36}, "initial-state_part_in_r²SCAN_eV": 0.21, "final-state_part_in_r²SCAN_eV": 0.19}], "in_r²SCAN": {"bader_charge_without_and_with_the_hole_e": [-1.11, -0.7], "correction_for_the_hole's_images_already_included_eV": 2.06}}], "agreement_of_the_functionals": {"shifts_whose_sign_they_agree_on": 6, "shifts_whose_sign_they_disagree_on": 0, "their_mean_span": "0.02 eV, or 4% of the shifts' mean size"}, "clean_face's_top_atoms'_binding_energies_in_r²SCAN_eV": ["O bonded to H and 2 In, 0.0 Å deep: 535.39", "In bonded to 6 O, 1.2 Å deep: 448.66", "O bonded to H and 3 In, 0.3 Å deep: 536.43", "O bonded to 3 In, 0.8 Å deep: 533.67", "In bonded to 5 O, 1.3 Å deep: 448.44", "O bonded to 4 In, 2.2 Å deep: 533.57", "O bonded to 4 In, 1.9 Å deep: 534.00", "In bonded to 5 O, 1.7 Å deep: 448.78"], "structure": {"about": "In Å, with z along the outward normal. The atoms with lines are numbered, and the rest of the species and the slab's nearest atoms follow.", "cell_ang": [[14.324, 0.0, 0.0], [-7.162, 12.405, 0.0], [0.0, 0.0, 25.0]], "atoms": ["Ti1 0.00 0.00 0.00", "N2 -0.06 2.00 -0.25", "C3 -2.82 -0.61 0.10", "N4 0.23 -0.42 1.84", "In5 -0.14 2.24 -2.65", "O6 1.29 -0.78 -0.83", "C -1.19 2.77 0.27", "C 1.20 2.61 0.21", "H -1.15 3.79 -0.13", "H -2.13 2.33 -0.06", "H -1.17 2.83 1.36", "H 2.05 2.02 -0.11", "H 1.20 2.70 1.31", "H 1.32 3.61 -0.22", "C -1.41 -2.50 -0.29", "N -1.61 -1.08 -0.59", "H -0.46 -2.85 -0.71", "H -2.23 -3.10 -0.70", "H -1.37 -2.67 0.79", "H -3.04 0.42 -0.18", "H -3.68 -1.21 -0.20", "H -2.70 -0.68 1.19", "C -0.55 0.24 2.87", "C 1.17 -1.36 2.39", "H -1.29 0.92 2.43", "H -1.10 -0.49 3.48", "H 0.08 0.83 3.55", "H 1.73 -1.84 1.59", "H 1.88 -0.87 3.07", "H 0.66 -2.15 2.97", "O 1.89 1.62 -2.48", "In 1.92 -0.50 -2.87", "O -0.12 4.37 -2.35", "O -0.20 2.53 -4.80", "O -2.14 1.43 -2.40", "In -1.94 -0.70 -2.89", "O -3.84 -1.58 -2.52", "H 3.48 -1.71 -1.00", "O -0.02 0.00 -3.54", "O -1.57 -2.92 -3.41", "O 3.68 -1.73 -1.94", "In 0.18 -4.04 -3.33", "In -3.74 -3.47 -3.34", "O 3.28 4.36 -2.47", "O -5.42 1.11 -2.22", "In -1.80 5.57 -2.83", "In -3.90 2.48 -2.84", "H 5.17 1.23 -0.93", "O 1.68 -2.45 -3.76", "In 1.58 5.61 -2.96", "O -3.62 4.54 -2.37", "In -0.32 0.45 -5.64", "In 3.63 2.38 -3.23"]}, "run_times": ["the ground state of a slab in VASP, in PBEsol and then r²SCAN and then HSE06, with its answer to a field (165 atoms): 6,875 s on 16 vCPUs (AMD EPYC).", "a core hole of a slab in VASP, in PBEsol and then r²SCAN and then HSE06, 6 runs (165 atoms): 4,039 to 5,503 s each on 16 vCPUs (AMD EPYC, Intel Xeon)."]}